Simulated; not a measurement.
{"formula": "RbGaBP2O8(OH)", "space_group": "P2_1/c", "property": "electric field gradients and quadrupole couplings", "method": {"name": "r²SCAN", "program": "dft", "known_error": "In our tests on 74 crystals, 83 quadrupole couplings of various elements lay typically 10% from the measured ones, and within 25% four times in five, though small ones can be far off."}, "notes": ["The gradients are for atoms at rest. Vzz is the tensor's principal value of largest size. A coupling is the size of eQVzz/h, for the isotope's tabulated quadrupole moment Q (Stone, IAEA, INDC(NDS)-0833, 2021). A site's number counts its element's sites in the structure's order.", "Our tests had no ²H. Where water or a CH₃, NH₃ or NH₄ group turns, a measured coupling is an average, and can be far smaller.", "The remaining notes are on the crystal's structure and ground state.", "The gap in r²SCAN is typically 20 to 30% too narrow, by our tests."], "caution": "Some of these results are doubtful; see the notes after them.", "structure": {"cell": {"a": 9.356, "b": 8.375, "c": 9.569, "beta": 103.07}, "sites": [["Rb", "4e", 0.1898, 0.106, 0.0607], ["Ga", "4e", 0.2039, 0.6548, 0.934], ["H", "4e", 0.3957, 0.0668, 0.5036], ["B", "4e", 0.3339, 0.0553, 0.6979], ["P", "4e", 0.0711, 0.5628, 0.2075], ["P", "4e", 0.4172, 0.7367, 0.7222], ["O", "4e", 0.0782, 0.5136, 0.8035], ["O", "4e", 0.0812, 0.6606, 0.0758], ["O", "4e", 0.1026, 0.6593, 0.3467], ["O", "4e", 0.189, 0.0753, 0.7284], ["O", "4e", 0.3092, 0.0449, 0.5392], ["O", "4e", 0.3494, 0.6278, 0.8164], ["O", "4e", 0.3505, 0.7147, 0.5638], ["O", "4e", 0.4117, 0.5858, 0.2683], ["O", "4e", 0.4151, 0.2003, 0.7494]], "relaxed_in": "r²SCAN", "starting_structure": "a measured one from the Crystallography Open Database"}, "values": {"sites": {"Rb": {"Vzz_1e21_V_per_m2": 2.82, "asymmetry": 0.83, "isotope": "87Rb", "quadrupole_coupling_size_MHz": 9.11, "highest_NQR_line_MHz": 5.05}, "Ga": {"Vzz_1e21_V_per_m2": -2.6, "asymmetry": 0.39, "Vzz_axis": "towards a neighbouring O", "isotope": "69Ga", "quadrupole_coupling_size_MHz": 10.8, "highest_NQR_line_MHz": 5.52}, "H": {"Vzz_1e21_V_per_m2": 4.33, "asymmetry": 0.07, "isotope": "2H", "quadrupole_coupling_size_MHz": 0.299, "highest_NQR_line_MHz": 0.229}, "B": {"Vzz_1e21_V_per_m2": -0.23, "asymmetry": 0.34, "isotope": "11B", "quadrupole_coupling_size_MHz": 0.229, "highest_NQR_line_MHz": 0.117}, "P1": {"Vzz_1e21_V_per_m2": 2.89, "asymmetry": 0.22}, "P2": {"Vzz_1e21_V_per_m2": -3.19, "asymmetry": 0.4}, "O1": {"Vzz_1e21_V_per_m2": 10.2, "asymmetry": 0.27, "isotope": "17O", "quadrupole_coupling_size_MHz": 6.33, "highest_NQR_line_MHz": 1.87}, "O2": {"Vzz_1e21_V_per_m2": 9.95, "asymmetry": 0.35, "isotope": "17O", "quadrupole_coupling_size_MHz": 6.16, "highest_NQR_line_MHz": 1.81}, "O3": {"Vzz_1e21_V_per_m2": 10.6, "asymmetry": 0.33, "isotope": "17O", "quadrupole_coupling_size_MHz": 6.56, "highest_NQR_line_MHz": 1.93}, "O4": {"Vzz_1e21_V_per_m2": 11.2, "asymmetry": 0.63, "isotope": "17O", "quadrupole_coupling_size_MHz": 6.92, "highest_NQR_line_MHz": 1.95}, "O5": {"Vzz_1e21_V_per_m2": 12.6, "asymmetry": 0.94, "isotope": "17O", "quadrupole_coupling_size_MHz": 7.81, "highest_NQR_line_MHz": 2.08}, "O6": {"Vzz_1e21_V_per_m2": 9.88, "asymmetry": 0.42, "isotope": "17O", "quadrupole_coupling_size_MHz": 6.11, "highest_NQR_line_MHz": 1.78}, "O7": {"Vzz_1e21_V_per_m2": 9.66, "asymmetry": 0.42, "isotope": "17O", "quadrupole_coupling_size_MHz": 5.98, "highest_NQR_line_MHz": 1.74}, "O8": {"Vzz_1e21_V_per_m2": 12.3, "asymmetry": 0.35, "isotope": "17O", "quadrupole_coupling_size_MHz": 7.63, "highest_NQR_line_MHz": 2.24}, "O9": {"Vzz_1e21_V_per_m2": 12.0, "asymmetry": 0.42, "isotope": "17O", "quadrupole_coupling_size_MHz": 7.43, "highest_NQR_line_MHz": 2.16}}}, "ground_state": {"method": "r²SCAN", "program": "dft", "energy_above_hull_meV_per_atom": 0, "magnetic_order": "none"}, "notes_on_the_results": {"notes": ["By Löwdin's projections, Ga's p orbital along the axis of Vzz holds 0.43 electrons, and the two across it 0.41 each on average. These counts move charge from anions to cations, so they compare only between sites with like neighbours, and to about 0.03 electron. In our tests an imbalance of under 0.2 electron followed the gradient poorly.", "Where the asymmetry is near 1, Vzz's sign and axis say little."]}, "run_times": {"this_property": ["r²SCAN single point with electric field gradients (60 atoms, 60 k-points): 28 s on 16 vCPUs (AMD EPYC).", "r²SCAN single point (60 atoms, 60 k-points): 45 s on 16 vCPUs (AMD EPYC).", "Together these used 19 vCPU-minutes."]}}